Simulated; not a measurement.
{"material": "amorphous Si₇₂Ca₁₆P₆Ti₆ oxide", "family": "silicate glasses and oxynitrides", "design": {"base": "Si", "second": "Ti", "second_percent": 6, "third": "P", "third_percent": 6, "fourth": "Ca", "fourth_percent": 16, "nitrogen": 0}, "nominal_atomic_percent": {"Ca": 5.57, "O": 65.16, "P": 2.09, "Si": 25.09, "Ti": 2.09}, "method": "The learned potential PET-MAD-S 1.6 cooled 6 melts of about 100 atoms (starting temperature 4100 to 4500 K) at 91 to 98 K/ps, with its pressure corrected to DFT's, to 45% of their starting temperature, and then to 300 K in a few ps. r²SCAN+rVV10 then relaxed each glass's atoms and volume at 0 K. Springs kept the hot anions from pairing. So fast a quench leaves more disorder than a real glass has, and the composition may really crystallise or unmix. VASP then calculated the cells in r²SCAN+rVV10 at one k-point, without spin. A cell counts as relaxed if no force is over 0.15 eV/Å. A learned potential proposes how the ions follow a strain or a field, and directions in which it slides are pinned. That can leave one cell's modulus a fifth too high. The moduli are Voigt's averages, an upper bound. Neighbours are counted within 1.32 times the cation's usual distance to its three nearest anions, and their means are over the cations. The mean bond length averages each kind of bond's median. The formation energy is from the elements' crystals and molecules, whose runs had their own cutoff and k-meshes, with no correction. The electrons' responses are plain r²SCAN's. The spectrum is of independent electrons on a finer mesh, with the empty bands raised by HSE06's shift. Tauc's line is fitted where α is 30,000 to 200,000 per cm, and no gap is given where it ends well below the cells' lowest transitions. The index is at 633 nm, from ε∞ in a finite field, with that spectrum's dispersion.", "check_against_measurements": {"summary": "Against measurements on dense films and bulk glasses of oxides and oxynitrides, this method's mean error, and its root-mean-square error in a change, were: density 1% low and 5% (45 cases); Young's modulus 18% low and 21% (29 cases); index 1% high and 3% (34 cases); dielectric constant κ 3% low and 37% (76 cases); Tauc gap 13% low and 23% (31 cases, and 1 with no value). Over amorphous materials of all sorts, they were 1% high and 2% for 50 bond lengths, and 1% high and 13% for 53 coordination numbers. No formation energy or thermal conductivity was compared.", "properties": {"density": {"bar": "met", "least_change_taken_as_resolved": "12%"}, "Young's modulus": {"bar": "missed, with an error in a change of 21% (23% among films), against a bar of 11% and 64% for predicting no change", "least_change_taken_as_resolved": "26%"}, "refractive index": {"bar": "missed, with an error in a change of 4.1% among films, against a bar of 3.5% and 19% for predicting no change", "least_change_taken_as_resolved": "7%"}, "dielectric constant κ": {"bar": "missed, with an error in a change of 37% (45% among films), against a bar of 15% and 90% for predicting no change", "least_change_taken_as_resolved": "57%"}, "Tauc gap": {"bar": "missed, with an error in a change of 23%, against a bar of 9% and 39% for predicting no change", "least_change_taken_as_resolved": "26%"}, "mean bond length": {"bar": "missed, with an error in a change of 2.7% among films, against a bar of 2% and 22% for predicting no change", "least_change_taken_as_resolved": "4%"}, "mean coordination number": {"bar": "missed, with an error in a change of 13% (15% among films), against a bar of 10% and 69% for predicting no change", "least_change_taken_as_resolved": "17%"}}}, "density_g_per_cm3": {"mean": 2.503, "standard_error": 0.024, "cells": 6}, "youngs_modulus_gpa": {"mean": 61.365, "standard_error": 2.77, "cells": 6}, "refractive_index": {"mean": 1.558, "standard_error": 0.007, "cells": 4}, "static_dielectric_constant": {"mean": 5.648, "standard_error": 0.192, "cells": 4}, "mean_coordination": {"mean": 4.322, "standard_error": 0.021, "cells": 6}, "mean_bond_length_angstrom": {"mean": 1.793, "standard_error": 0.01, "cells": 6}, "formation_energy_ev_per_atom": {"mean": -3.001, "standard_error": 0.006, "cells": 6}, "reuss_lower_bound_on_youngs_modulus_gpa": 44.076, "neighbours": {"Ca": {"O": {"number": 5.606, "median_distance_angstrom": 2.378}}, "O": {"Ca": {"number": 0.476, "median_distance_angstrom": 2.378}, "P": {"number": 0.123, "median_distance_angstrom": 1.542}, "Si": {"number": 1.553, "median_distance_angstrom": 1.624}, "Ti": {"number": 0.159, "median_distance_angstrom": 1.88}}, "P": {"O": {"number": 4.0, "median_distance_angstrom": 1.542}}, "Si": {"O": {"number": 4.027, "median_distance_angstrom": 1.624}}, "Ti": {"O": {"number": 4.769, "median_distance_angstrom": 1.88}}}, "notes_on_the_results": {"remarks": ["HSE06's highest filled and lowest empty levels at Γ, which may be a defect's, lie 4.20, 4.30, 5.48, 4.57 eV apart in the cells. It puts the six levels on each side of the gap 1.32 eV further apart, on average, than r²SCAN does.", "No Tauc gap is given, since the fitted line ends below the cells' lowest transitions.", "The cells' own indices are 1.568, 1.548, 1.542, 1.571, and those cells' mean density is 2.480 g/cm³."]}, "run_times": ["melt and quench on the learned potential PET-MAD-S 1.6 (with VASP's single points, to correct its pressure), 6 runs (98 to 101 atoms): 3,796 to 10,063 s each on 4 vCPUs (AMD EPYC, Intel Xeon).", "r²SCAN+rVV10 relaxation in VASP, 6 runs (98 to 101 atoms): 311 to 2,233 s each on 16 vCPUs (AMD EPYC, Intel Xeon).", "r²SCAN response to a field in VASP, 4 runs (98 to 100 atoms): 939 to 2,693 s each on 16 vCPUs (AMD EPYC, Intel Xeon).", "r²SCAN response to a field in VASP (again, by damped steps, as the Born charges had missed their sum rule), 3 runs (98 to 100 atoms): 1,692 to 2,466 s each on 16 vCPUs (AMD EPYC, Intel Xeon).", "r²SCAN+rVV10 force constants in VASP, 4 runs (98 to 100 atoms): 541 to 4,553 s each on 16 vCPUs (AMD EPYC, Intel Xeon).", "r²SCAN+rVV10 elastic constants in VASP, 6 runs (98 to 101 atoms): 976 to 1,575 s each on 16 vCPUs (AMD EPYC, Intel Xeon).", "HSE06 levels in VASP, 4 runs (98 to 100 atoms): 145 to 193 s each on 16 vCPUs (AMD EPYC, Intel Xeon).", "r²SCAN optical spectrum in VASP, 4 runs (98 to 100 atoms): 462 to 857 s each on 16 vCPUs (AMD EPYC, Intel Xeon)."]}